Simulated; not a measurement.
{"subject": "A step of wet etching: the Ge–Si bond of Ge(OSiH₃)₂(SiH₃)–SiH₃, attacked in water by HF₂⁻, with 3 further water molecules", "context": "The cluster is a free molecule that stands for one site of SiGe under its native oxide, with no lattice to hold it. The etchant is met in buffered and dilute HF. Clusters and etchants are crossed systematically, so this needn't be a workable etch, and one step's rate isn't a film's etch rate.", "cluster_smiles": "[SiH3][O][Ge:1]([SiH3])([O][SiH3])[SiH3:2]", "etchant_smiles": "[F-:3].F", "numbered_atoms": "1 is the centre, 2 leaves it, and 3 or an atom like it attacks. Protons on N, O, S and halogens are free to move, so the names are of the starting forms.", "total_charge": -1, "method": {"search": "A learned potential (OrbMol-v2), with a correction for the solvent that we fitted to DFT, searched at random for the complexes, intermediates and saddles, with protons passing directly or by way of the other molecules. It kept only paths on which the named etchant breaks the named bond, though a water may bind the centre too, and which leave the cluster's other bonds whole. So an attack by another of the molecules, on another bond or on a capping group may be faster. Most of that search ran on a quicker network that we taught to copy the potential, which then refined the lowest. All structures are closed shells, so no path by way of radicals, or of the solid's own electrons and holes, was searched.", "structures_and_vibrations": "B3LYP-D4 in PySCF, in a C-PCM continuum of water with SMD's radii (but at least 2 Å for metals), then converged the lowest candidates, followed each saddle downhill to both its ends by relaxations in short steps, and gave the vibrations, by differences of its forces. Its basis is def2-SVP on H to F, and def2-TZVP on heavier atoms without the main groups' f functions, with diffuse functions on N, chalcogens and halogens. Every structure, vibration and energy here is from DFT or beyond. ", "energies": "Final energies are single points by PySCF, in the def2-TZVPD basis with density fitting, in SMD's continuum of water at 25 °C, with SMD18's radii for Br and I and at least 2 Å for each metal. Elements past Kr have def2's scalar-relativistic core potentials, and there is no other relativity, no spin–orbit coupling and no counterpoise correction. The second continuum is C-PCM, with 1.2 times the van der Waals radii (1.32 Å for H, and at least 2.4 Å for metals) and no surface tensions. The values in a vacuum are on the same structures. There most ions with two or more negative charges don't bind their last electrons, which only the basis holds in. CCSD(T) is a composite estimate of its basis limit in a vacuum, with ωB97M-V's solvation energy added: Hartree–Fock in quadruple zeta, MP2's correlation extrapolated from triple and quadruple zeta (both by PySCF), and Psi4's DLPNO-CCSD(T) less its local MP2 in triple zeta, with its normal cut-offs, but for a tight one on pairs and looser ones on triples. The bases are jun-cc-pV(n+d)Z for H, B to F and Al to Cl, cc-pwCVnZ for the d block, and aug-cc-pwCVnZ less its highest diffuse shell for the heavier p block, with core potentials from Cu on. The d block's outer cores and the heavier p block's d shells are correlated, and other cores are frozen. On 14 small reactions of ours, the local approximation was 0.014 eV (0.6% of their mean size) from canonical CCSD(T) on average, and at most 0.04 eV (3%), and bound every complex a little too weakly.", "charges_and_bond_orders": "Charges, Wiberg's bond orders (both in intrinsic atomic orbitals) and frontier levels are ωB97M-V's in SMD. Atoms are numbered by their lines in that point's own structure, and angles are in degrees.", "free_energies": "A free energy adds to each method's energy the zero-point and thermal terms of a rigid rotor and harmonic oscillator, with Grimme's free-rotor entropy for soft modes, at 1 mol/L. Each state is the lowest arrangement that was found for it, with no symmetry number or entropy of conformers, so values are for one bond. Changes of conformer and of hydrogen bonds, the moves of protons away from an intermediate's centre or within the reactants' and products' complexes, and a metal's uptake of water are all taken to be fast.", "barriers_and_rates": "The barrier is the largest rise in free energy along the path, from the separate reactants, their complex, or any intermediate that is reached before that rise's top. B3LYP-D4, with estimated thermal terms, judges which minima off the path are so reached. But where such a minimum seemed deep enough to raise the barrier, and its way in lay within about 30 kJ/mol of that top, ωB97M-V at 25 °C settles it for all methods. Every method's barrier is along the path that is lowest by ωB97M-V, which needn't be its own lowest. Rates are Eyring's, with no tunnelling or recrossing. The continuum is that of pure water at 25 °C at every temperature, which is a rough stand-in for a hot or concentrated bath, and its own entropy is counted in the energy. Bringing molecules together costs a gas's entropy here, so a barrier from the separate reactants probably grows too fast with temperature, by roughly 15 kJ/mol in 100 K, and these rates give no reliable activation energy."}, "known_errors": "These calculations missed their check against measurements, in every method. On 31 measured rates of molecules in water, ωB97M-V's barriers are 13 kJ/mol (17%) off on average, which is over a hundredfold in rate. It orders 49 of 53 clearly different pairs of molecules' rates rightly, but its differences are about as far off as the measured ones are large. Against 19 etch rates of Si, Ge and their compounds, each taken as one site's barrier, it's 27 kJ/mol (30%) off, and orders only 16 of 21 clear pairs rightly, so it doesn't predict selectivities. Its 22 activation energies are 30 kJ/mol (51%) too low on average. No molecule tested an oxidation, fluoride's attack on Si, or any bond of Si or Ge but Si–O, and nothing tested HfO₂, ZrO₂, a low-k film or any III–V compound but AlN. For bonds of Ge, ωB97M-V rightly makes SiGe slower than Si in TMAH, but with a barrier 40 kJ/mol (46%) too high. That of Ge in H₂O₂ is 57 (83%) too high, which wrongly makes it slower than Si there, though it really etches far faster. In our own tests, three new searches in place of the one, with an earlier and less thorough way of following them up, moved 102 barriers by 4 kJ/mol (6%) on average, 13 of them by over 10, and by at most 26. Converging and vibrating the structures again in a triple-zeta basis on every atom moved 21 smaller cases' barriers by 1.2 kJ/mol (1.4%) on average, and by at most 4. The forces leave out the grid's response. Adding it, on a finer grid, moved 34 structures' free energies by 0.3 kJ/mol on average (0.4% of a typical barrier), and by at most 3.", "separate_reactants": {"about": "The zero of every level is the cluster alone at 1 mol/L, and the etchant together with its waters at 1 mol/L, each in the continuum. The etchant's waters are arranged as in a further search, for forms with fewer hydrogen bonds, whose softer vibrations lower the free energy. ", "cluster": {"centre": "Ge3", "centre's_charge": 0.85, "centre's_neighbours": [{"atoms": "Ge3–Si5", "group": "SiH₃, which leaves", "length_ang": 2.408, "bond_order": 0.93, "charge": 0.42}, {"atoms": "Ge3–O2", "group": "O(Si)", "length_ang": 1.819, "bond_order": 0.71, "charge": -0.98, "hydrogen_bonds_accepted": 0, "angle_from_the_leaving_atom": 110}, {"atoms": "Ge3–Si4", "group": "SiH₃", "length_ang": 2.4, "bond_order": 0.94, "charge": 0.45, "angle_from_the_leaving_atom": 126}, {"atoms": "Ge3–O6", "group": "O(Si)", "length_ang": 1.822, "bond_order": 0.7, "charge": -0.98, "hydrogen_bonds_accepted": 0, "angle_from_the_leaving_atom": 106}], "highest_filled_eV": -9.34, "lowest_empty_eV": 0.742}, "etchant_with_its_waters": {"molecules": "HF₂⁻ + 3 H₂O", "highest_filled_eV": -11.33, "imaginary_modes_counted_as_real_per_cm": ["52i"]}}, "mechanism": "associative: the centre takes a new group, and the bond breaks afterwards", "lowest_path_found": [{"point": "the reactants' complex", "molecules": "GeSi₄H₁₂O₂ + HF₂⁻ + 3 H₂O", "free_energy_at_25_C_kJ_per_mol": {"ωB97M-V": 33.7, "PBE0-D3(BJ)": 38.6, "r²SCAN-D4": 30.7, "LC-ωPBE-D3(BJ)": 39.3, "ωB97M-V in C-PCM": 31.7}, "energy_without_thermal_terms_by_ωB97M-V_kJ_per_mol": -43.3, "centre": "Ge3", "centre's_charge": 0.82, "centre's_neighbours": [{"atoms": "Ge3–Si7", "group": "SiH₃, which leaves", "length_ang": 2.39, "bond_order": 0.94, "charge": 0.46}, {"atoms": "Ge3–O2", "group": "O(Si)", "length_ang": 1.868, "bond_order": 0.61, "charge": -0.97, "hydrogen_bonds_accepted": 1, "angle_from_the_leaving_atom": 104}, {"atoms": "Ge3–Si4", "group": "SiH₃", "length_ang": 2.398, "bond_order": 0.93, "charge": 0.44, "angle_from_the_leaving_atom": 125}, {"atoms": "Ge3–O5", "group": "O(Si)", "length_ang": 1.834, "bond_order": 0.69, "charge": -0.95, "hydrogen_bonds_accepted": 1, "angle_from_the_leaving_atom": 113}]}, {"point": "held point 1", "what": "No lower saddle was found for this part, in which Ge3–F8 forms. In its place this is the structure relaxed with Ge3–F8 held apart, from which DFT falls to the bonded side when it's let go.", "force_left_on_that_bond_eV_per_ang": 0.15, "free_energy_at_25_C_kJ_per_mol": {"ωB97M-V": 53.3, "PBE0-D3(BJ)": 51.2, "r²SCAN-D4": 45.9, "LC-ωPBE-D3(BJ)": 53.4, "ωB97M-V in C-PCM": 60.1}, "energy_without_thermal_terms_by_ωB97M-V_kJ_per_mol": -19.6, "centre": "Ge3", "centre's_charge": 0.83, "centre's_neighbours": [{"atoms": "Ge3–Si7", "group": "SiH₃, which leaves", "length_ang": 2.408, "bond_order": 0.93, "charge": 0.42}, {"atoms": "Ge3–O2", "group": "O(Si)", "length_ang": 1.825, "bond_order": 0.7, "charge": -0.98, "hydrogen_bonds_accepted": 0, "angle_from_the_leaving_atom": 104}, {"atoms": "Ge3–Si4", "group": "SiH₃", "length_ang": 2.401, "bond_order": 0.94, "charge": 0.47, "angle_from_the_leaving_atom": 124}, {"atoms": "Ge3–O5", "group": "O(Si)", "length_ang": 1.83, "bond_order": 0.69, "charge": -0.95, "hydrogen_bonds_accepted": 1, "angle_from_the_leaving_atom": 110}, {"atoms": "Ge3–F8", "group": "F", "length_ang": 3.365, "bond_order": 0, "charge": -0.7, "hydrogen_bonds_accepted": 2, "angle_from_the_leaving_atom": 91}]}, {"point": "intermediate 1", "what": "an adduct", "molecules": "GeSi₄H₁₂O₂F⁻ + HF + 3 H₂O", "free_energy_at_25_C_kJ_per_mol": {"ωB97M-V": 38.7, "PBE0-D3(BJ)": 42.6, "r²SCAN-D4": 30.0, "LC-ωPBE-D3(BJ)": 46.4, "ωB97M-V in C-PCM": 37.5}, "energy_without_thermal_terms_by_ωB97M-V_kJ_per_mol": -41.5, "centre": "Ge3", "centre's_charge": 0.85, "centre's_neighbours": [{"atoms": "Ge3–Si7", "group": "SiH₃, which leaves", "length_ang": 2.391, "bond_order": 0.93, "charge": 0.43}, {"atoms": "Ge3–O2", "group": "O(Si)", "length_ang": 1.89, "bond_order": 0.58, "charge": -1.01, "hydrogen_bonds_accepted": 0, "angle_from_the_leaving_atom": 103}, {"atoms": "Ge3–Si4", "group": "SiH₃", "length_ang": 2.386, "bond_order": 0.94, "charge": 0.45, "angle_from_the_leaving_atom": 129}, {"atoms": "Ge3–O5", "group": "O(Si)", "length_ang": 1.845, "bond_order": 0.67, "charge": -0.95, "hydrogen_bonds_accepted": 1, "angle_from_the_leaving_atom": 113}, {"atoms": "Ge3–F8", "group": "F", "length_ang": 2.273, "bond_order": 0.2, "charge": -0.66, "hydrogen_bonds_accepted": 2, "angle_from_the_leaving_atom": 78}]}, {"point": "held point 2", "what": "No lower saddle was found for this part, in which Ge3–Si7 breaks. In its place this is the structure relaxed with Ge3–Si7 held apart, from which DFT falls to the bonded side when it's let go.", "force_left_on_that_bond_eV_per_ang": 0.06, "free_energy_at_25_C_kJ_per_mol": {"ωB97M-V": 151.6, "PBE0-D3(BJ)": 153.9, "r²SCAN-D4": 148.2, "LC-ωPBE-D3(BJ)": 169.1, "ωB97M-V in C-PCM": 152.3}, "energy_without_thermal_terms_by_ωB97M-V_kJ_per_mol": 79.1, "centre": "Ge3", "centre's_charge": 1.35, "centre's_neighbours": [{"atoms": "Ge3–Si7", "group": "SiH₃, which leaves", "length_ang": 3.908, "bond_order": 0.03, "charge": -0.3}, {"atoms": "Ge3–O2", "group": "O(Si)", "length_ang": 1.794, "bond_order": 0.73, "charge": -0.96, "hydrogen_bonds_accepted": 1, "angle_from_the_leaving_atom": 177}, {"atoms": "Ge3–Si4", "group": "SiH₃", "length_ang": 2.396, "bond_order": 0.9, "charge": 0.47, "angle_from_the_leaving_atom": 66}, {"atoms": "Ge3–O5", "group": "O(Si)", "length_ang": 1.788, "bond_order": 0.72, "charge": -0.95, "hydrogen_bonds_accepted": 1, "angle_from_the_leaving_atom": 76}, {"atoms": "Ge3–F8", "group": "F", "length_ang": 1.786, "bond_order": 0.61, "charge": -0.58, "hydrogen_bonds_accepted": 0, "angle_from_the_leaving_atom": 81}]}, {"point": "intermediate 2", "what": "an intermediate with the bond broken and a new group on the centre", "molecules": "GeSi₃H₉O₂F + SiH₃⁻ + HF + 3 H₂O", "free_energy_at_25_C_kJ_per_mol": {"ωB97M-V": 140.2, "PBE0-D3(BJ)": 143.5, "r²SCAN-D4": 138.3, "LC-ωPBE-D3(BJ)": 157.9, "ωB97M-V in C-PCM": 142.0}, "energy_without_thermal_terms_by_ωB97M-V_kJ_per_mol": 71.1, "centre": "Ge3", "centre's_charge": 1.34, "centre's_neighbours": [{"atoms": "Ge3–Si7", "group": "SiH₃, which leaves", "length_ang": 3.908, "bond_order": 0, "charge": -0.26}, {"atoms": "Ge3–O2", "group": "O(Si)", "length_ang": 1.776, "bond_order": 0.76, "charge": -0.96, "hydrogen_bonds_accepted": 0, "angle_from_the_leaving_atom": 90}, {"atoms": "Ge3–Si4", "group": "SiH₃", "length_ang": 2.393, "bond_order": 0.9, "charge": 0.47, "angle_from_the_leaving_atom": 71}, {"atoms": "Ge3–O5", "group": "O(Si)", "length_ang": 1.793, "bond_order": 0.72, "charge": -0.95, "hydrogen_bonds_accepted": 1, "angle_from_the_leaving_atom": 73}, {"atoms": "Ge3–F8", "group": "F", "length_ang": 1.805, "bond_order": 0.57, "charge": -0.57, "hydrogen_bonds_accepted": 1, "angle_from_the_leaving_atom": 170}]}, {"point": "held point 3", "what": "No lower saddle was found for this part, in which Ge3–F9 forms, H26 moves from O10 to Si7 and H31 moves from F9 to O10. In its place this is the structure relaxed with Ge3–F9 held apart, from which DFT falls to the bonded side when it's let go.", "force_left_on_that_bond_eV_per_ang": 0.02, "free_energy_at_25_C_kJ_per_mol": {"ωB97M-V": 147.1, "PBE0-D3(BJ)": 154.5, "r²SCAN-D4": 144.1, "LC-ωPBE-D3(BJ)": 167.2, "ωB97M-V in C-PCM": 145.1}, "energy_without_thermal_terms_by_ωB97M-V_kJ_per_mol": 72.5, "centre": "Ge3", "centre's_charge": 1.34, "centre's_neighbours": [{"atoms": "Ge3–Si7", "group": "SiH₃, which leaves", "length_ang": 3.93, "bond_order": 0, "charge": -0.28}, {"atoms": "Ge3–O2", "group": "O(Si)", "length_ang": 1.787, "bond_order": 0.73, "charge": -0.95, "hydrogen_bonds_accepted": 1, "angle_from_the_leaving_atom": 71}, {"atoms": "Ge3–Si4", "group": "SiH₃", "length_ang": 2.394, "bond_order": 0.9, "charge": 0.49, "angle_from_the_leaving_atom": 69}, {"atoms": "Ge3–O5", "group": "O(Si)", "length_ang": 1.784, "bond_order": 0.75, "charge": -0.97, "hydrogen_bonds_accepted": 0, "angle_from_the_leaving_atom": 96}, {"atoms": "Ge3–F8", "group": "F", "length_ang": 1.795, "bond_order": 0.59, "charge": -0.59, "hydrogen_bonds_accepted": 0, "angle_from_the_leaving_atom": 161}, {"atoms": "Ge3–F9", "group": "FH", "length_ang": 3.369, "bond_order": 0, "charge": -0.59, "hydrogen_bonds_accepted": 1, "angle_from_the_leaving_atom": 78}]}, {"point": "the products' complex", "molecules": "GeSi₃H₉O₂F₂⁻ + SiH₄ + 3 H₂O", "free_energy_at_25_C_kJ_per_mol": {"ωB97M-V": -25.9, "PBE0-D3(BJ)": 3.6, "r²SCAN-D4": -24.1, "LC-ωPBE-D3(BJ)": -6.0, "ωB97M-V in C-PCM": -27.9}, "energy_without_thermal_terms_by_ωB97M-V_kJ_per_mol": -100.2, "centre": "Ge3", "centre's_charge": 1.36, "centre's_neighbours": [{"atoms": "Ge3–Si7", "group": "SiH₄, which leaves", "length_ang": 4.231, "bond_order": 0, "charge": 0.57}, {"atoms": "Ge3–O2", "group": "O(Si)", "length_ang": 1.814, "bond_order": 0.68, "charge": -0.95, "hydrogen_bonds_accepted": 1}, {"atoms": "Ge3–Si4", "group": "SiH₃", "length_ang": 2.385, "bond_order": 0.9, "charge": 0.42}, {"atoms": "Ge3–O5", "group": "O(Si)", "length_ang": 1.815, "bond_order": 0.69, "charge": -0.96, "hydrogen_bonds_accepted": 1}, {"atoms": "Ge3–F8", "group": "F", "length_ang": 1.932, "bond_order": 0.4, "charge": -0.65, "hydrogen_bonds_accepted": 0}, {"atoms": "Ge3–F9", "group": "F", "length_ang": 1.902, "bond_order": 0.44, "charge": -0.62, "hydrogen_bonds_accepted": 1}]}], "barrier": {"at_25_C_kJ_per_mol": {"ωB97M-V": 151.6, "PBE0-D3(BJ)": 154.5, "r²SCAN-D4": 148.2, "LC-ωPBE-D3(BJ)": 169.1, "ωB97M-V in C-PCM": 152.3}, "range_over_the_methods_kJ_per_mol": 20.9, "that_range_as_percent_of_ωB97M-V's_barrier": 14, "by_ωB97M-V_it_runs": "from the separate reactants to held point 2", "its_parts_by_ωB97M-V_kJ_per_mol": {"energy_in_a_vacuum": 26.8, "the_continuum": 52.2, "zero_point_energy": 7.1, "thermal_enthalpy": -5.6, "minus_T_times_entropy": 71.1}, "the_same_rise_by_the_structures'_B3LYP-D4_kJ_per_mol": 171.1}, "rates": [{"celsius": 25, "barrier_by_ωB97M-V_kJ_per_mol": 151.6, "log10_of_the_rate_per_second_with_1_mol_per_L_of_etchant": {"ωB97M-V": -13.8, "PBE0-D3(BJ)": -14.3, "r²SCAN-D4": -13.2, "LC-ωPBE-D3(BJ)": -16.8, "ωB97M-V in C-PCM": -13.9}, "log10_of_the_dilute_rate_constant_from_the_separate_reactants_by_ωB97M-V_L_per_mol_s": -13.8}, {"celsius": 80, "barrier_by_ωB97M-V_kJ_per_mol": 164.0, "log10_of_the_rate_per_second_with_1_mol_per_L_of_etchant": {"ωB97M-V": -11.4, "PBE0-D3(BJ)": -11.9, "r²SCAN-D4": -10.9, "LC-ωPBE-D3(BJ)": -14.0, "ωB97M-V in C-PCM": -11.5}}], "another_path": {"mechanism": "associative: the centre takes a new group, and the bond breaks afterwards", "points": ["the reactants' complex", "held point 1", "intermediate 1", {"point": "saddle 1", "what": "Between the two ends of its descents, Ge3–Si7 breaks, H25 moves from F9 to O11 and H28 moves from O11 to Si7.", "unstable_mode_per_cm": "384i", "that_mode_mostly_changes": ["Si7–H28", "O11–H28", "F9–H25"], "free_energy_at_25_C_kJ_per_mol": {"ωB97M-V": 163.1, "PBE0-D3(BJ)": 163.8, "r²SCAN-D4": 150.3, "LC-ωPBE-D3(BJ)": 175.5, "ωB97M-V in C-PCM": 156.2}, "energy_without_thermal_terms_by_ωB97M-V_kJ_per_mol": 102.3, "centre": "Ge3", "centre's_charge": 1.36, "centre's_neighbours": [{"atoms": "Ge3–Si7", "group": "SiH₃, which leaves", "length_ang": 3.877, "bond_order": 0, "charge": -0.15}, {"atoms": "Ge3–O2", "group": "O(Si)", "length_ang": 1.774, "bond_order": 0.76, "charge": -0.97, "hydrogen_bonds_accepted": 0, "angle_from_the_leaving_atom": 66}, {"atoms": "Ge3–Si4", "group": "SiH₃", "length_ang": 2.396, "bond_order": 0.9, "charge": 0.46, "angle_from_the_leaving_atom": 86}, {"atoms": "Ge3–O5", "group": "O(Si)", "length_ang": 1.768, "bond_order": 0.76, "charge": -0.96, "hydrogen_bonds_accepted": 0, "angle_from_the_leaving_atom": 77}, {"atoms": "Ge3–F8", "group": "F", "length_ang": 1.798, "bond_order": 0.59, "charge": -0.6, "hydrogen_bonds_accepted": 0, "angle_from_the_leaving_atom": 165}], "other_changing_bonds": [{"atoms": "Si7–H28", "length_ang": 2.011, "bond_order": 0.38}, {"atoms": "F9–H25", "length_ang": 1.282, "bond_order": 0.29}, {"atoms": "O11–H25", "length_ang": 1.101, "bond_order": 0.54}, {"atoms": "O11–H28", "length_ang": 1.113, "bond_order": 0.53}]}, "the products' complex"], "barrier_at_25_C_kJ_per_mol": {"ωB97M-V": 163.1, "PBE0-D3(BJ)": 163.8, "r²SCAN-D4": 150.3, "LC-ωPBE-D3(BJ)": 175.5, "ωB97M-V in C-PCM": 156.2}}, "other_minima": [{"point": "intermediate 3", "what": "an adduct", "molecules": "GeSi₄H₁₃O₂F + F⁻ + 3 H₂O", "free_energy_at_25_C_kJ_per_mol": {"ωB97M-V": 40.0, "PBE0-D3(BJ)": 45.5, "r²SCAN-D4": 36.4, "LC-ωPBE-D3(BJ)": 47.2, "ωB97M-V in C-PCM": 39.3}, "energy_without_thermal_terms_by_ωB97M-V_kJ_per_mol": -41.2, "centre": "Ge3", "centre's_charge": 0.86, "centre's_neighbours": [{"atoms": "Ge3–Si7", "group": "SiH₃, which leaves", "length_ang": 2.394, "bond_order": 0.94, "charge": 0.45}, {"atoms": "Ge3–O2", "group": "OH(Si)", "length_ang": 2.486, "bond_order": 0.16, "charge": -0.92, "hydrogen_bonds_accepted": 0, "angle_from_the_leaving_atom": 79}, {"atoms": "Ge3–Si4", "group": "SiH₃", "length_ang": 2.405, "bond_order": 0.94, "charge": 0.43, "angle_from_the_leaving_atom": 130}, {"atoms": "Ge3–O5", "group": "O(Si)", "length_ang": 1.822, "bond_order": 0.71, "charge": -0.95, "hydrogen_bonds_accepted": 1, "angle_from_the_leaving_atom": 115}, {"atoms": "Ge3–F8", "group": "F", "length_ang": 1.873, "bond_order": 0.5, "charge": -0.61, "hydrogen_bonds_accepted": 1, "angle_from_the_leaving_atom": 99}]}], "net_reaction": {"about": "That bond's reaction with the neutral reagent, between separate molecules in the continuum with no explicit water, each at 1 mol/L but for water, which is pure. Against eight measured equilibria, ωB97M-V's net reactions are 28 kJ/mol (109%) too favourable for the four in which HF replaces a borate's OH, and 6 (47%) off on average for the rest. Against the NBS tables (Wagman et al., J. Phys. Chem. Ref. Data 11, Suppl. 2, 1982), ωB97M-V in SMD hydrates a lone HF 14 kJ/mol (43%) too weakly, and a water 4 kJ/mol (16%) too strongly, which by itself makes the side with HF too high.", "smiles": "F + [SiH3][O][Ge]([SiH3])([SiH3])[O][SiH3] >> [F][Ge]([SiH3])([O][SiH3])[O][SiH3] + [SiH4]", "free_energy_at_25_C_kJ_per_mol": {"ωB97M-V": -68.5, "PBE0-D3(BJ)": -49.6, "r²SCAN-D4": -66.5, "LC-ωPBE-D3(BJ)": -57.7, "CCSD(T)": -59.7, "ωB97M-V in C-PCM": -69.5}, "energy_without_thermal_terms_by_ωB97M-V_kJ_per_mol": -58.6}, "other_saddles_or_held_points": {"about": "These are the structures' own B3LYP-D4 energies, with no thermal terms, above the reactants' complex. None is on the paths above.", "list": [{"between": ["the reactants' complex", "intermediate 3"], "is_a_saddle": false, "energy_kJ_per_mol": 62.3, "changing_bonds_ang": ["Ge–F 3.77"]}, {"between": ["the products' complex", "an intermediate with the bond broken and a new group on the centre"], "is_a_saddle": true, "energy_kJ_per_mol": 133.2, "changing_bonds_ang": ["Si–H 2.31", "O–H 1.22", "O–H 1.20"]}, {"between": ["the products' complex", "a side reaction's product"], "is_a_saddle": true, "energy_kJ_per_mol": 149.7, "changing_bonds_ang": ["Ge–Si 3.20", "Ge–F 1.85", "Si–F 3.22", "Si–H 2.02", "F–H 1.04"]}, {"between": ["intermediate 2", "an intermediate with the bond broken and a new group on the centre"], "is_a_saddle": true, "energy_kJ_per_mol": 152.8, "changing_bonds_ang": ["Ge–F 2.45", "F–H 1.10", "O–H 1.25"]}]}, "starts_in_the_search": 7575, "doubts": ["Some of these results are doubtful; see the notes after them."], "series": ["Ge–SiH₃, with SiH₃ or OSiH₃ on the centre, in which what changes is the number of OSiH₃ groups on the centre", "Ge(OSiH₃)₂(SiH₃)–SiH₃ with each etchant"], "structures_ang": {"the separate cluster": ["Si -0.005 -1.655 -2.049", "O -0.300 -0.248 -1.256", "Ge 0.333 0.657 0.190", "Si 0.072 2.978 -0.361", "Si 2.351 -0.391 0.980", "O -0.933 0.296 1.449", "Si -2.214 -0.737 1.462", "H -1.198 -2.535 -1.968", "H 0.291 -1.371 -3.475", "H 1.157 -2.356 -1.442", "H 1.013 3.329 -1.453", "H 0.357 3.797 0.842", "H -1.330 3.180 -0.801", "H 2.025 -1.772 1.409", "H 2.853 0.398 2.132", "H 3.362 -0.408 -0.105", "H -2.766 -0.748 2.838", "H -3.272 -0.299 0.516", "H -1.796 -2.114 1.091"], "the reactants' complex": ["Si -1.775 1.138 -2.720", "O -0.676 0.713 -1.575", "Ge -0.637 0.575 0.287", "Si -2.895 0.841 1.050", "O -0.214 -1.209 0.334", "Si -0.859 -2.408 -0.602", "Si 1.197 1.969 0.926", "F -0.546 0.426 2.841", "F 1.165 -0.574 3.986", "O 3.600 -0.698 -0.329", "O 1.830 -0.081 -2.443", "O 2.065 -1.854 1.733", "H -2.417 2.437 -2.390", "H -1.059 1.261 -4.014", "H -2.840 0.110 -2.850", "H -3.298 -0.380 1.787", "H -3.801 1.026 -0.115", "H -2.985 2.035 1.922", "H -2.300 -2.144 -0.844", "H -0.700 -3.684 0.136", "H -0.165 -2.514 -1.908", "H 1.888 2.461 -0.292", "H 0.617 3.127 1.651", "H 2.153 1.250 1.793", "H 0.340 -0.089 3.444", "H 2.930 -0.494 -1.018", "H 3.092 -1.063 0.428", "H 0.930 0.214 -2.170", "H 2.216 0.690 -2.885", "H 1.911 -1.419 2.598", "H 1.235 -1.660 1.240"], "held point 1": ["Si -0.107 3.533 -1.355", "O -1.238 2.430 -0.894", "Ge -1.104 0.638 -0.578", "Si -2.321 0.210 1.447", "O 0.689 0.512 -0.233", "Si 1.981 -0.187 -0.979", "Si -1.598 -0.380 -2.704", "F -0.784 -2.375 0.887", "F 1.167 -0.299 3.873", "O 1.087 -2.190 2.442", "O 1.230 1.888 2.180", "O 0.355 -3.720 -1.011", "H -0.822 4.720 -1.883", "H 0.776 2.982 -2.416", "H 0.741 3.951 -0.210", "H -3.072 1.460 1.743", "H -1.406 -0.081 2.568", "H -3.296 -0.882 1.226", "H 1.547 -0.849 -2.235", "H 2.598 -1.193 -0.081", "H 2.983 0.860 -1.296", "H -3.039 -0.141 -2.968", "H -1.324 -1.836 -2.683", "H -0.777 0.287 -3.744", "H 1.886 -2.196 1.892", "H 0.277 -2.239 1.780", "H 1.118 -1.139 3.219", "H 1.206 1.150 2.823", "H 1.063 1.453 1.320", "H -0.103 -3.175 -0.310", "H 0.289 -3.191 -1.819"], "intermediate 1": ["Si -1.505 2.445 2.892", "O -0.830 1.143 2.189", "Ge -0.880 0.180 0.563", "Si -1.484 -1.983 1.372", "O 0.945 0.310 0.330", "Si 1.898 1.559 0.839", "Si -2.098 1.632 -0.895", "F -0.808 -0.940 -1.414", "F 3.421 -0.836 -2.432", "O 2.338 -1.839 -0.548", "O 0.377 -3.206 -1.796", "O 0.849 0.156 -3.221", "H -2.993 2.406 2.829", "H -1.105 2.484 4.324", "H -1.064 3.718 2.257", "H -2.652 -2.494 0.613", "H -0.338 -2.908 1.196", "H -1.835 -1.914 2.814", "H 3.159 1.470 0.061", "H 2.231 1.470 2.282", "H 1.249 2.866 0.571", "H -1.211 2.091 -1.991", "H -3.262 0.906 -1.457", "H -2.597 2.823 -0.156", "H 2.977 -1.286 -1.602", "H 1.789 -1.098 -0.179", "H 1.674 -2.463 -0.948", "H -0.069 -3.904 -1.293", "H -0.177 -2.386 -1.667", "H 0.258 -0.240 -2.537", "H 1.742 -0.161 -2.996"], "held point 2": ["Si 2.757 -2.602 1.019", "O 1.368 -1.742 1.314", "Ge 0.847 -0.073 0.910", "Si -1.143 0.607 2.057", "O 0.918 -0.074 -0.877", "Si 1.598 0.881 -2.055", "Si -0.396 3.492 -0.097", "F 2.302 0.866 1.349", "F -2.629 -2.534 -0.157", "O -2.505 1.386 -1.633", "O -0.943 -3.342 1.892", "O -1.546 -1.094 -1.726", "H 2.379 -4.030 0.915", "H 3.386 -2.146 -0.244", "H 3.711 -2.417 2.138", "H -1.273 -0.361 3.173", "H -2.268 0.487 1.114", "H -0.916 1.971 2.572", "H 0.551 1.236 -3.039", "H 2.200 2.101 -1.477", "H 2.652 0.084 -2.730", "H 0.080 4.474 -1.165", "H -1.224 4.477 0.725", "H 0.857 3.530 0.769", "H -0.617 -0.924 -1.457", "H -1.817 1.924 -1.135", "H -2.535 1.789 -2.515", "H -1.548 -3.067 1.174", "H -0.133 -2.822 1.731", "H -1.959 -0.181 -1.717", "H -2.153 -1.895 -0.830"], "intermediate 2": ["Si 2.514 2.099 1.945", "O 2.117 0.528 1.616", "Ge 0.716 -0.441 1.119", "Si -1.493 0.118 1.852", "O 1.000 -0.817 -0.611", "Si 2.139 -0.289 -1.704", "Si -0.620 2.589 -0.957", "F 1.209 -2.019 1.844", "F -2.609 -2.706 0.065", "O -2.253 0.362 -2.823", "O -0.835 -4.015 1.740", "O -1.285 -1.875 -1.733", "H 3.667 2.059 2.878", "H 2.911 2.804 0.705", "H 1.383 2.809 2.586", "H -1.988 -1.012 2.666", "H -2.306 0.353 0.646", "H -1.318 1.336 2.672", "H 2.328 1.174 -1.601", "H 3.432 -0.972 -1.454", "H 1.631 -0.651 -3.046", "H 0.514 3.582 -1.195", "H -1.457 3.491 -0.050", "H 0.071 1.843 0.196", "H -0.436 -1.564 -1.344", "H -1.745 1.090 -2.344", "H -1.989 0.451 -3.753", "H -1.480 -3.557 1.163", "H -0.095 -3.387 1.814", "H -1.680 -1.060 -2.159", "H -2.044 -2.322 -0.733"], "held point 3": ["Si 1.292 0.803 -1.578", "O 0.675 -0.400 -0.618", "Ge 0.764 -0.879 1.102", "Si -0.963 -0.615 2.738", "O 2.341 -0.275 1.678", "Si 3.933 -0.361 1.252", "Si -0.920 2.661 0.823", "F 1.088 -2.629 0.871", "F -2.404 -1.661 0.263", "O -2.849 0.452 -0.717", "O -2.202 -0.266 -3.262", "O -0.912 -2.352 -1.965", "H 2.284 0.194 -2.498", "H 0.198 1.398 -2.375", "H 1.960 1.839 -0.758", "H -2.025 0.281 2.257", "H -0.241 -0.037 3.896", "H -1.443 -1.976 3.059", "H 4.071 -0.445 -0.224", "H 4.603 0.864 1.746", "H 4.565 -1.555 1.866", "H 0.190 1.893 1.553", "H -0.064 3.858 0.418", "H -1.535 3.281 2.076", "H -1.533 -2.349 -1.208", "H -2.242 1.176 -0.340", "H -2.606 0.336 -1.674", "H -1.701 -1.051 -2.928", "H -1.533 0.300 -3.676", "H -0.185 -1.796 -1.623", "H -2.604 -0.690 -0.156"], "the products' complex": ["Si 2.272 0.328 -1.475", "O 0.982 0.263 -0.442", "Ge -0.739 -0.157 -0.832", "Si -1.523 -2.318 -1.468", "O -1.761 1.341 -0.782", "Si -2.245 2.289 -2.050", "Si 1.732 -2.832 1.321", "F -0.372 0.202 -2.695", "F -1.085 -0.414 1.021", "O -0.091 -0.116 3.492", "O -0.975 3.040 1.376", "O 1.433 1.663 1.935", "H 3.477 0.387 -0.611", "H 2.356 -0.880 -2.330", "H 2.249 1.541 -2.328", "H -2.760 -2.114 -2.261", "H -1.810 -3.161 -0.284", "H -0.486 -2.955 -2.314", "H -1.117 3.024 -2.671", "H -3.182 3.283 -1.467", "H -2.967 1.510 -3.084", "H 2.419 -1.593 1.751", "H 0.469 -3.001 2.077", "H 2.614 -3.999 1.580", "H -0.523 -0.261 2.619", "H -0.745 0.372 4.015", "H -1.297 2.432 0.681", "H -0.104 2.658 1.625", "H 1.436 -2.766 -0.130", "H 1.034 1.088 2.624", "H 1.306 1.145 1.110"], "saddle 1": ["Si -0.540 -3.437 -2.747", "O -1.069 -1.900 -2.454", "Ge -0.437 -0.241 -2.461", "Si -1.887 1.396 -1.483", "O 1.290 -0.395 -2.114", "Si 2.613 0.255 -1.383", "Si -0.408 -1.944 1.022", "F -0.373 0.117 -4.221", "F 2.123 1.480 2.463", "O -1.486 2.444 2.423", "O 0.316 1.094 0.963", "O 0.590 2.721 4.183", "H 0.910 -3.573 -2.474", "H -1.310 -4.363 -1.886", "H -0.792 -3.774 -4.172", "H -2.944 1.593 -2.502", "H -1.091 2.624 -1.284", "H -2.434 0.846 -0.229", "H 2.836 -0.387 -0.068", "H 3.778 -0.017 -2.261", "H 2.466 1.719 -1.209", "H -0.254 -2.552 2.407", "H 0.382 -2.965 0.226", "H -1.814 -2.423 0.712", "H 1.180 1.244 1.628", "H -2.188 1.879 2.780", "H -0.843 2.567 3.167", "H 0.058 0.011 0.954", "H -0.437 1.555 1.434", "H 1.233 2.238 3.595", "H 0.531 2.188 4.990"], "intermediate 3": ["Si -1.461 2.991 -0.270", "O -1.011 1.409 -0.388", "Ge 0.358 0.141 1.255", "Si -0.963 1.094 3.024", "O -0.496 -1.275 0.491", "Si -2.106 -1.625 0.369", "Si 2.062 1.127 -0.107", "F 1.429 -0.930 2.356", "F -0.882 0.516 -2.619", "O 3.220 -2.417 0.773", "O 0.871 -1.187 -3.428", "O 1.229 -2.712 -1.154", "H -1.027 3.747 -1.473", "H -2.934 3.128 -0.123", "H -0.810 3.566 0.933", "H -2.201 1.725 2.516", "H -0.127 2.103 3.719", "H -1.298 -0.011 3.956", "H -2.617 -1.343 -0.991", "H -2.281 -3.069 0.659", "H -2.875 -0.829 1.359", "H 1.994 0.566 -1.473", "H 1.822 2.589 -0.135", "H 3.392 0.858 0.493", "H -0.956 0.988 -1.366", "H 2.605 -2.535 0.013", "H 2.677 -1.936 1.427", "H 0.178 -0.527 -3.128", "H 0.446 -1.701 -4.130", "H 0.595 -2.254 -0.560", "H 1.168 -2.198 -1.995"]}, "notes_on_the_results": {"doubts": ["The highest point of the climb is held point 2, and no saddle, so the barrier is only a rough one."]}, "run_times": ["search by a learned potential (OrbMol-v2) plus a model of solvation (31 atoms): 725 s on 32 vCPUs (AMD EPYC).", "convergence of saddles, with the descents to their ends, by B3LYP-D4 in C-PCM water, in PySCF, 11 runs (31 atoms): 111 to 2,378 s each on 16 vCPUs (AMD EPYC, Intel Xeon).", "relaxation of the lowest candidates by B3LYP-D4 in C-PCM water, in PySCF, 5 runs (31 atoms): 459 to 1,110 s each on 16 vCPUs (AMD EPYC, Intel Xeon).", "vibrations by B3LYP-D4 in C-PCM water, in PySCF, 10 runs (31 atoms): 847 to 1,332 s each on 32 vCPUs (AMD EPYC).", "def2-TZVPD single points in PySCF, in four functionals in SMD water, and in ωB97M-V also in C-PCM and a vacuum, 12 runs (31 atoms): 689 to 1,058 s each on 8 vCPUs (AMD EPYC, Intel Xeon).", "search by a learned potential (OrbMol-v2) plus a model of solvation, 3 runs (12 to 19 atoms): 171 to 333 s each on 16 vCPUs (AMD EPYC).", "relaxation of the lowest candidates by B3LYP-D4 in C-PCM water, in PySCF, 2 runs (16 to 19 atoms): 267 to 335 s each on 8 vCPUs (AMD EPYC, Intel Xeon).", "vibrations by B3LYP-D4 in C-PCM water, in PySCF, 2 runs (16 to 19 atoms): 241 to 333 s each on 16 vCPUs (AMD EPYC).", "relaxation of the lowest candidates by B3LYP-D4 in C-PCM water, in PySCF, 3 runs (2 to 12 atoms): 12 to 105 s each on 4 vCPUs (AMD EPYC).", "vibrations by B3LYP-D4 in C-PCM water, in PySCF, 3 runs (2 to 12 atoms): 7 to 189 s each on 4 vCPUs (AMD EPYC).", "search by a learned potential (OrbMol-v2) plus a model of solvation, 2 runs (2 to 5 atoms): 11 to 16 s each on 4 vCPUs (AMD EPYC).", "def2-TZVPD single points in PySCF, in four functionals in SMD water, and in ωB97M-V also in C-PCM and a vacuum, 5 runs (2 to 19 atoms): 11 to 340 s each on 4 vCPUs (AMD EPYC, Intel Xeon)."]}